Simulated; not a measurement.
{"material": "amorphous C₇₀Si₂₃H₇ at 2.629 g/cm³", "family": "covalent amorphous films", "design": {"base": "C", "second": "H", "second_percent": 7, "third": "Si", "third_percent": 23, "fourth": null, "fourth_percent": 0, "packing": 94}, "nominal_atomic_percent": {"C": 70.0, "H": 7.0, "Si": 23.0}, "method": "One cell of this glass, which learned potentials quenched from the melt and DFT then relaxed. One cell's values scatter about the glass's. Springs hindered gas molecules from forming while it was hot, and where there is Si they also hinder any O from bonding to C or H. The density is an input. So fast a quench leaves far more dangling bonds than a real film has, and the composition may really crystallise or unmix. VASP then calculated the cells in r²SCAN+rVV10 at one k-point, without spin. A learned potential proposes how the ions follow a strain or a field, and directions in which it slides are pinned. That can leave one cell's modulus a fifth too high. The moduli are Voigt's averages, an upper bound. Neighbours are counted within 0.4 Å of the sum of their covalent radii but not across four-membered rings, and their means are over the atoms other than hydrogen. The mean bond length averages each kind of bond's median, and leaves out bonds to hydrogen. The formation energy is from the elements' crystals and molecules, with no correction. The electrons' responses are plain r²SCAN's. The spectrum is of independent electrons on a finer mesh, with the empty bands raised by HSE06's shift. The index is at 633 nm, from ε∞ in a finite field, with that spectrum's dispersion.", "check_against_measurements": {"summary": "Against measurements on deposited films, at their measured densities, this method's mean error, and its root-mean-square error in a change, were: Young's modulus 15% high and 31% (9 cases, and 4 with no value); index 31% high and 76% (10 cases, and 7 with no value); dielectric constant κ 4% low and 23% (13 cases, and 1 with no value). Over amorphous materials of all sorts, they were 1% high and 2% for 50 bond lengths, and 1% high and 13% for 53 coordination numbers. The index did no better than predicting no change. No formation energy or thermal conductivity was compared.", "properties": {"Young's modulus": {"bar": "missed, with an error in a change of 31%, against a bar of 22% and 143% for predicting no change", "least_change_taken_as_resolved": "37%"}, "dielectric constant κ": {"bar": "missed, with an error in a change of 23%, against a bar of 15% and 40% for predicting no change", "least_change_taken_as_resolved": "27%"}, "mean bond length": {"bar": "missed, with an error in a change of 2.7% among films, against a bar of 2% and 22% for predicting no change", "least_change_taken_as_resolved": "4%"}, "mean coordination number": {"bar": "missed, with an error in a change of 13% (15% among films), against a bar of 10% and 69% for predicting no change", "least_change_taken_as_resolved": "17%"}}, "failed": {"refractive index": "an error in a change of 76%, against a bar of 3.5% and 18% for predicting no change"}}, "atoms_in_the_cell": {"C": 72, "H": 6, "Si": 24}, "density_g_per_cm3": 2.629, "youngs_modulus_gpa": 235.806, "mean_coordination": 3.479, "mean_bond_length_angstrom": 1.701, "formation_energy_ev_per_atom": 0.477, "pressure_gpa": 6.245, "bulk_modulus_gpa": 164.949, "shear_modulus_gpa": 93.445, "hse06_gap_between_levels_at_gamma_ev": 0.435, "failures": ["It gave no response to a field. Its ε∞ was very uneven or far too large, as a level in the gap can make it, and is left out."], "structure_from_the_learned_potential": {"cubic_cell_side_angstrom": 9.919, "positions_angstrom": {"C": [[6.714, 6.747, 5.586], [4.034, 0.813, 1.078], [7.804, 7.446, 6.361], [7.184, 1.355, 3.713], [5.829, 4.875, 2.172], [5.174, 8.668, 1.973], [5.376, 7.426, 5.427], [5.712, 2.844, 5.692], [9.632, 7.008, 0.991], [2.017, 1.979, 1.182], [5.894, 4.646, 9.405], [5.64, 8.779, 4.54], [7.758, 1.741, 4.962], [9.119, 7.114, 5.948], [7.61, 0.02, 3.291], [8.371, 3.146, 1.162], [5.781, 6.965, 9.122], [0.506, 7.767, 6.4], [9.076, 6.116, 0.168], [5.857, 5.254, 0.752], [2.231, 3.609, 6.322], [5.838, 6.209, 2.992], [0.466, 4.62, 7.691], [9.43, 1.38, 6.716], [3.662, 9.457, 6.795], [2.512, 0.805, 8.914], [6.965, 8.777, 3.93], [4.924, 7.987, 8.595], [8.582, 2.141, 7.561], [9.086, 8.152, 3.461], [9.684, 3.02, 1.665], [7.908, 3.209, 6.842], [9.834, 3.702, 2.953], [0.721, 2.347, 0.824], [2.454, 4.828, 1.068], [7.778, 7.694, 3.686], [9.005, 5.161, 7.841], [8.06, 2.824, 9.791], [9.008, 1.199, 5.361], [9.038, 9.542, 3.612], [4.25, 9.015, 9.231], [2.776, 9.893, 5.531], [8.894, 6.37, 8.652], [6.394, 2.165, 2.926], [0.37, 1.979, 9.386], [3.11, 6.197, 7.025], [2.507, 5.145, 9.814], [0.722, 5.218, 5.228], [7.214, 6.392, 4.076], [4.127, 9.227, 0.87], [5.66, 7.263, 1.86], [4.138, 4.417, 4.664], [2.758, 3.515, 4.911], [4.744, 9.054, 3.361], [3.428, 9.809, 8.289], [2.668, 4.863, 2.44], [5.097, 4.167, 5.879], [2.857, 1.28, 0.305], [8.637, 4.335, 3.407], [5.809, 5.66, 8.422], [0.638, 0.782, 7.234], [2.763, 7.207, 4.231], [9.336, 5.932, 5.129], [9.02, 2.34, 8.926], [1.009, 4.395, 6.403], [5.804, 6.646, 0.634], [9.747, 0.268, 4.614], [8.403, 5.448, 4.227], [4.94, 1.746, 5.456], [1.199, 1.192, 8.484], [7.122, 2.684, 5.778], [7.943, 4.537, 7.181]], "H": [[2.103, 2.655, 6.844], [0.742, 3.832, 8.393], [0.068, 7.58, 3.563], [3.902, 3.701, 8.4], [9.781, 6.661, 2.0], [8.789, 5.138, 0.526]], "Si": [[3.275, 1.681, 4.808], [3.014, 9.028, 3.821], [7.224, 3.713, 2.476], [8.063, 9.448, 9.513], [6.288, 2.827, 9.285], [0.28, 8.704, 0.392], [0.45, 7.625, 8.302], [2.336, 8.723, 1.521], [6.861, 9.604, 1.533], [7.565, 7.591, 8.273], [3.738, 4.43, 7.146], [1.875, 6.647, 5.71], [6.958, 0.964, 7.917], [6.369, 5.309, 6.684], [5.727, 1.625, 1.232], [3.289, 1.756, 2.527], [4.34, 3.882, 2.847], [1.021, 9.538, 5.888], [1.454, 4.233, 3.759], [4.394, 6.296, 4.297], [1.893, 5.941, 8.397], [4.264, 7.692, 6.92], [2.342, 6.68, 2.561], [5.457, 0.153, 6.104]]}}, "structure_relaxed_by_dft": {"cubic_cell_side_angstrom": 9.919, "positions_angstrom": {"C": [[6.726, 6.752, 5.553], [4.024, 0.811, 1.077], [7.817, 7.437, 6.357], [7.166, 1.384, 3.718], [5.89, 4.86, 2.171], [5.136, 8.631, 1.961], [5.373, 7.415, 5.399], [5.701, 2.846, 5.749], [9.588, 7.077, 1.007], [2.007, 1.976, 1.17], [5.917, 4.635, 9.397], [5.646, 8.758, 4.518], [7.718, 1.705, 4.943], [9.137, 7.131, 5.949], [7.619, 0.061, 3.241], [8.397, 3.118, 1.145], [5.791, 6.966, 9.121], [0.524, 7.77, 6.428], [9.089, 6.131, 0.191], [5.878, 5.242, 0.756], [2.223, 3.598, 6.295], [5.89, 6.191, 2.985], [0.483, 4.611, 7.691], [9.404, 1.352, 6.697], [3.641, 9.442, 6.795], [2.505, 0.81, 8.903], [6.972, 8.8, 3.923], [4.951, 8.009, 8.584], [8.511, 2.08, 7.546], [9.091, 8.193, 3.469], [9.69, 2.991, 1.663], [7.925, 3.214, 6.803], [9.837, 3.626, 2.991], [0.719, 2.36, 0.798], [2.419, 4.875, 1.064], [7.783, 7.719, 3.676], [9.022, 5.141, 7.858], [8.059, 2.789, 9.785], [8.976, 1.14, 5.354], [9.064, 9.591, 3.495], [4.233, 9.007, 9.229], [2.768, 9.915, 5.555], [8.91, 6.365, 8.67], [6.253, 2.236, 2.964], [0.367, 1.996, 9.361], [3.128, 6.167, 7.043], [2.579, 5.011, 9.77], [0.73, 5.222, 5.226], [7.216, 6.4, 4.065], [4.1, 9.212, 0.863], [5.69, 7.268, 1.85], [4.172, 4.375, 4.625], [2.775, 3.513, 4.88], [4.762, 9.068, 3.354], [3.415, 9.8, 8.29], [2.365, 5.06, 2.408], [5.093, 4.173, 5.909], [2.845, 1.281, 0.299], [8.668, 4.303, 3.43], [5.839, 5.659, 8.422], [0.626, 0.787, 7.227], [2.763, 7.243, 4.245], [9.353, 5.956, 5.119], [9.003, 2.309, 8.909], [1.012, 4.401, 6.393], [5.848, 6.636, 0.623], [9.738, 0.262, 4.574], [8.414, 5.435, 4.239], [4.897, 1.749, 5.538], [1.202, 1.2, 8.47], [7.116, 2.713, 5.732], [7.98, 4.526, 7.173]], "H": [[2.073, 2.647, 6.821], [0.751, 3.793, 8.367], [0.079, 7.628, 3.622], [3.92, 3.604, 8.372], [9.643, 6.776, 2.043], [8.825, 5.15, 0.575]], "Si": [[3.259, 1.689, 4.84], [3.038, 9.084, 3.857], [7.288, 3.687, 2.438], [8.017, 9.481, 9.473], [6.277, 2.803, 9.297], [0.239, 8.754, 0.346], [0.478, 7.589, 8.321], [2.291, 8.858, 1.55], [6.845, 9.604, 1.504], [7.56, 7.562, 8.274], [3.728, 4.385, 7.142], [1.905, 6.653, 5.729], [6.896, 0.961, 7.88], [6.379, 5.308, 6.668], [5.687, 1.618, 1.231], [3.227, 1.759, 2.53], [4.791, 3.5, 3.034], [1.006, 9.537, 5.888], [1.46, 4.228, 3.765], [4.388, 6.26, 4.246], [1.925, 5.905, 8.433], [4.275, 7.679, 6.924], [2.277, 6.808, 2.558], [5.44, 0.138, 6.091]]}}, "run_times": ["melt and quenches on learned NEPs in LAMMPS, and an anneal on PET-MAD-S 1.6, 6 runs (102 to 106 atoms): 4,382 to 6,013 s each on 4 vCPUs (AMD EPYC).", "r²SCAN+rVV10 relaxation in VASP, 4 runs (102 to 106 atoms): 335 to 542 s each on 16 vCPUs (AMD EPYC, Intel Xeon).", "r²SCAN response to a field in VASP (102 atoms): 2,210 s on 16 vCPUs (AMD EPYC).", "r²SCAN+rVV10 force constants in VASP (102 atoms): 514 s on 16 vCPUs (AMD EPYC).", "r²SCAN+rVV10 elastic constants in VASP, 4 runs (102 to 106 atoms): 585 to 1,429 s each on 16 vCPUs (AMD EPYC, Intel Xeon).", "HSE06 levels in VASP, 3 runs (102 to 106 atoms): 55 to 143 s each on 16 vCPUs (AMD EPYC, Intel Xeon).", "r²SCAN optical spectrum in VASP, 3 runs (102 to 106 atoms): 212 to 461 s each on 16 vCPUs (AMD EPYC, Intel Xeon).", "r²SCAN response to a field in VASP, with no result, 2 runs: 41 to 50 s each on 16 vCPUs (AMD EPYC)."]}